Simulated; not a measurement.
{"formula": "Ca3In2Cl8", "space_group": "C2/m", "property": "electric field gradients and quadrupole couplings", "method": {"name": "r²SCAN+rVV10", "program": "dft", "known_error": "In our tests on 74 crystals, 83 quadrupole couplings of various elements lay typically 10% from the measured ones, and within 25% four times in five, though small ones can be far off."}, "notes": ["The gradients are for atoms at rest. Vzz is the tensor's principal value of largest size. A coupling is the size of eQVzz/h, for the isotope's tabulated quadrupole moment Q (Stone, IAEA, INDC(NDS)-0833, 2021). A site's number counts its element's sites in the structure's order.", "Spin–orbit coupling is left out, which can move the gradients at and beside In. In our tests it moved some heavy elements' by next to nothing, and Bi's in Bi₂Se₃ by over half.", "The remaining notes are on the crystal's structure and ground state.", "The gap of a halide in r²SCAN+rVV10 is typically 25 to 35% too narrow, by our tests."], "caution": "Some of these results are doubtful; see the notes after them.", "structure": {"cell": {"a": 15.211, "b": 8.096, "c": 7.003, "beta": 108.58}, "sites": [["Ca", "2a", 0, 0, 0], ["Ca", "4h", 0, 0.2577, 0.5], ["In", "4i", 0.2768, 0, 0.8416], ["Cl", "4i", 0.1, 0, 0.403], ["Cl", "4i", 0.388, 0, 0.5511], ["Cl", "8j", 0.1038, 0.2341, 0.8959]], "relaxed_in": "r²SCAN+rVV10", "starting_structure": "a calculated one from the Alexandria database"}, "values": {"sites": {"Ca1": {"Vzz_1e21_V_per_m2": 1.2, "asymmetry": 0.52, "isotope": "43Ca", "quadrupole_coupling_size_MHz": 1.18, "highest_NQR_line_MHz": 0.246}, "Ca2": {"Vzz_1e21_V_per_m2": 0.67, "asymmetry": 0.22, "isotope": "43Ca", "quadrupole_coupling_size_MHz": 0.658, "highest_NQR_line_MHz": 0.14}, "In": {"Vzz_1e21_V_per_m2": -1.66, "asymmetry": 0.16, "isotope": "115In", "quadrupole_coupling_size_MHz": 31.0, "highest_NQR_line_MHz": 5.15}, "Cl1": {"Vzz_1e21_V_per_m2": -1.24, "asymmetry": 0.14, "Vzz_axis": "along a", "isotope": "35Cl", "quadrupole_coupling_size_MHz": 2.46, "highest_NQR_line_MHz": 1.23}, "Cl2": {"Vzz_1e21_V_per_m2": -3.61, "asymmetry": 0.52, "Vzz_axis": "at 79° to its shortest bond (to Ca)", "isotope": "35Cl", "quadrupole_coupling_size_MHz": 7.13, "highest_NQR_line_MHz": 3.72}, "Cl3": {"Vzz_1e21_V_per_m2": -2.51, "asymmetry": 0.91, "Vzz_axis": "at 85° to its shortest bond (to Ca)", "isotope": "35Cl", "quadrupole_coupling_size_MHz": 4.96, "highest_NQR_line_MHz": 2.81}}}, "ground_state": {"method": "r²SCAN+rVV10", "program": "dft", "energy_above_hull_meV_per_atom": 49, "magnetic_order": "none"}, "notes_on_the_results": {"notes": ["By Löwdin's projections, Cl1's p orbital along the axis of Vzz holds 1.86 electrons, and the two across it 1.84 each on average; Cl2's p orbital along the axis of Vzz holds 1.90 electrons, and the two across it 1.82 each on average; Cl3's p orbital along the axis of Vzz holds 1.86 electrons, and the two across it 1.82 each on average. These counts move charge from anions to cations, so they compare only between sites with like neighbours, and to about 0.03 electron. In our tests an imbalance of under 0.2 electron followed the gradient poorly.", "Where the asymmetry is near 1, Vzz's sign and axis say little."]}, "run_times": {"this_property": ["r²SCAN+rVV10 single point with electric field gradients (13 atoms, 120 k-points): 7 s on 16 vCPUs (AMD EPYC).", "r²SCAN+rVV10 single point (13 atoms, 120 k-points): 13 s on 16 vCPUs (Intel Xeon).", "Together these used 5.3 vCPU-minutes."]}}